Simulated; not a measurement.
{"formula": "SrBi2Nb2O9", "space_group": "Cmc2_1", "property": "Seebeck coefficient against doping and temperature", "of": {"carriers": "holes"}, "method": {"name": "Boltzmann equation at a constant relaxation time, on r²SCAN's bands with spin–orbit coupling", "program": "The DFT code and BoltzTraP2 26.3.1", "known_error": "In our only tests with gaps over 1 eV in r²SCAN, on three oxides and TiCoSb, whose gaps reach 2.2 eV, it fell short of all 14 measured coefficients, typically by a third. Our checks add no k-points between the lines that a note describes, so a value can occasionally be off by several times what they show, above all where many bands cross near an edge, as in a supercell."}, "notes": ["Each mass is that of one parabolic band with as many holes and the same conductivity or Seebeck coefficient.", "The values without an axis are for grains of all orientations side by side.", "While one sign of carrier conducts, the coefficient depends on how the relaxation time changes with energy, and not on its length. The second set of values has scattering in proportion to the density of states, which in doped crystals missed measurements by more, nearly always falling short, and sometimes had the wrong sign.", "Doping only moves the Fermi level in the static crystal's bands, which is crude at 10²¹ per cm³. Phonon drag and polarons are left out, and whether the crystal can be so doped or so heated isn't calculated."], "caution": "Some of these results are doubtful; see the notes after them.", "values": {"net_doping_per_cm3": [1e+18, 1e+19, 1e+20, 1e+21], "seebeck_coefficient_microvolt_per_K": {"300 K": [714, 516, 323, 151], "600 K": [804, 605, 408, 214], "900 K": [839, 641, 442, 245]}, "seebeck_coefficient_with_scattering_by_density_of_states_microvolt_per_K": {"300 K": [604, 406, 216, 79], "600 K": [736, 538, 342, 166], "900 K": [800, 601, 404, 214]}, "seebeck_coefficient_by_axis_microvolt_per_K": {"a": {"300 K": [663, 465, 272, 102], "600 K": [756, 558, 360, 169], "900 K": [808, 609, 411, 218]}, "b": {"300 K": [728, 530, 336, 158], "600 K": [808, 610, 412, 217], "900 K": [839, 641, 442, 244]}, "c": {"300 K": [751, 553, 358, 178], "600 K": [826, 628, 430, 232], "900 K": [853, 654, 456, 256]}}, "conductivity_over_relaxation_time_1e18_per_ohm_m_s": {"300 K": [0.0076, 0.076, 0.74, 6.4], "600 K": [0.0054, 0.054, 0.54, 5.0], "900 K": [0.0044, 0.043, 0.43, 4.1]}, "conductivity_over_relaxation_time_by_axis_1e18_per_ohm_m_s": {"a": {"300 K": [0.0074, 0.073, 0.69, 4.5], "600 K": [0.0034, 0.034, 0.34, 2.8], "900 K": [0.0023, 0.023, 0.23, 2.0]}, "b": {"300 K": [0.0089, 0.089, 0.88, 8.0], "600 K": [0.0068, 0.068, 0.67, 6.4], "900 K": [0.0055, 0.055, 0.55, 5.2]}, "c": {"300 K": [0.0067, 0.067, 0.67, 6.6], "600 K": [0.006, 0.06, 0.6, 5.9], "900 K": [0.0053, 0.053, 0.53, 5.1]}}, "fermi_level_below_the_valence_band_top_eV": {"300 K": [-0.14, -0.08, -0.02, 0.05], "600 K": [-0.36, -0.24, -0.12, 0.01], "900 K": [-0.59, -0.42, -0.24, -0.05]}, "conductivity_mass_in_electron_masses": {"300 K": [3.7, 3.7, 3.8, 4.4], "600 K": [5.2, 5.2, 5.2, 5.6], "900 K": [6.5, 6.5, 6.5, 6.8]}, "seebeck_mass_in_electron_masses": {"300 K": [5.5, 5.5, 5.7, 6.2], "600 K": [5.5, 5.5, 5.5, 5.4], "900 K": [4.8, 4.8, 4.8, 4.7]}, "highest_power_factor_over_relaxation_time_1e10_W_per_m_K2_s": {"300 K": 15, "600 K": 23, "900 K": 25}, "doping_at_that_power_factor_per_cm3": {"300 K": 9e+20, "600 K": 1e+21, "900 K": 1e+21}, "seebeck_coefficient_at_that_power_factor_microvolt_per_K": {"300 K": 157, "600 K": 214, "900 K": 245}, "gap_of_these_bands_eV": 2.84}, "structure": {"cell": {"a": 24.981, "b": 5.573, "c": 5.591}, "sites": [["Sr", "4a", 0, 0.25, 0], ["Bi", "8b", 0.1998, 0.2188, 0.078], ["Nb", "8b", 0.0835, 0.2504, 0.4966], ["O", "4a", 0, 0.297, 0.4636], ["O", "8b", 0.0675, 0.0188, 0.7378], ["O", "8b", 0.0847, 0.4754, 0.1987], ["O", "8b", 0.1567, 0.1833, 0.4613], ["O", "8b", 0.2501, 0.479, 0.2829]], "relaxed_in": "r²SCAN", "starting_structure": "a calculated one from the Materials Project"}, "ground_state": {"method": "r²SCAN", "program": "dft", "energy_above_hull_meV_per_atom": 0, "magnetic_order": "none"}, "notes_on_the_results": {"notes": ["The bands have a gap of 2.84 eV, against a gap of 2.82 eV without spin–orbit coupling.", "The sums count the calculated bands' states within 1.2 eV of the band edges, with BoltzTraP2's limit on the Fermi function's argument (fd._FD_XMAX) set to 60. For the second set, our script finds the mean squared velocity at each energy in bins of 0.005 meV, on up to eight randomly shifted k-meshes.", "BoltzTraP2 interpolated the bands from 493 k-points that symmetry leaves distinct, and misses further points near the edges by about 1 meV. The crystal's lattice planes lie up to 12.5 Å apart, so each k-point near a band edge was put on a line of 16 across the zone, at right angles to those planes. As a check, the sums were repeated with lines of half as many, and with a Fourier series that is smoother from one line to the next, each time with other random shifts. That changes the given tables of Seebeck coefficients and conductivities by 2% or less, with a coefficient's size taken as at least 86 μV/K and at most 500.", "The highest power factor is sought among the dopings of 10¹⁷ to 10²¹ per cm³ that give the coefficient the carriers' own sign, and leave the Fermi level within 0.5 eV of the gap. At 600 and 900 K it is still rising at one of those limits.", "The remaining notes are on the crystal's structure and ground state.", "Without spin–orbit coupling, a wide gap in r²SCAN of an oxide of Bi is typically within about 10% of the measured edge of absorption."]}, "run_times": {"this_property": ["r²SCAN+SOC single point with band energies, 3 runs (28 atoms, 36 k-points): from 42 s (bands at 27 k-points) to 2.0 min (bands at 102 k-points) on 16 vCPUs (AMD EPYC), summing to 3.6 min.", "r²SCAN+SOC single point with band energies, 3 runs (28 atoms, 36 k-points): from 7.4 min (bands at 118 k-points) to 25 min (bands at 119 k-points) on 16 vCPUs (Intel Xeon), summing to 40 min.", "BoltzTraP2, band interpolation and Boltzmann transport, 3 runs (28 atoms, 48 bands): from 31 s (270 irreducible k-points) to 48 s (493 irreducible k-points) on 4 vCPUs (Intel Xeon), summing to 2.0 min.", "Together these used 12 vCPU-hours."]}}